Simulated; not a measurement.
{"formula": "La2CuMnS5", "space_group": "Cmc2_1", "property": "magnetic moments under pressure", "method": {"name": "r²SCAN, from cells of slightly less and more volume with the shape and atoms relaxed, at 0 K", "program": "dft", "known_error": "In our tests of r²SCAN on three strongly magnetic metals, the net moment's fall with pressure was within 12% of the measured one in two of them, but three times too small in YFe₂, and in 29 crystals whose d ln m/d ln V was 1 or more, another meta-GGA found no magnetic order in half, and typically differed by a factor of two in the rest."}, "notes": ["The remaining notes are on the crystal's structure and ground state.", "Without a U, r²SCAN can turn an insulating sulfide or selenide with moments into a metal, as r²SCAN did GaV₄S₈ in our tests, though most such metals had no gap in HSE06 either.", "r²SCAN can give a metal moments that are too large, or that the real one lacks, and can choose the wrong order."], "values": {"log_moment_slope_with_log_volume": 0.54, "hydrostatic_bulk_modulus_GPa": 71.9}, "structure": {"cell": {"a": 3.935, "b": 16.608, "c": 11.478}, "sites": [["La", "4a", 0, 0.1156, 0], ["La", "4a", 0, 0.1289, 0.3886], ["Cu", "4a", 0, 0.4358, 0.2461], ["Mn", "4a", 0, 0.2002, 0.6807], ["S", "4a", 0, 0.0585, 0.648], ["S", "4a", 0, 0.2885, 0.0355], ["S", "4a", 0, 0.3062, 0.3359], ["S", "4a", 0, 0.3495, 0.691], ["S", "4a", 0, 0.4982, 0.9203]], "relaxed_in": "r²SCAN", "starting_structure": "a calculated one from the Alexandria database"}, "ground_state": {"method": "r²SCAN", "program": "dft", "energy_above_hull_meV_per_atom": 43, "magnetic_order": "ferromagnetic"}, "notes_on_the_results": {"notes": ["With 2% less and more volume (steps of 0.02 in ln V), and the shape and atoms relaxed, in the same magnetic order, the pressure changes by +1.51 and −1.36 GPa, which is a bulk modulus of 71.9 GPa. Each 1% of volume changes a by 0.22%, b by 0.48% and c by 0.30%.", "The integral of the spin density's size, which is 0.54 μB per atom, changes by −1.13% when squeezed and by +1.01% when stretched, so d ln m/d ln V is 0.54. The net moment doesn't change."]}, "run_times": {"this_property": ["r²SCAN relaxation in a fixed cell, 6 runs (18 atoms, 270 k-points, spin-polarised): from 1.8 min (3 steps) to 2.7 min (5 steps) on 16 vCPUs (AMD EPYC), summing to 14 min."]}}